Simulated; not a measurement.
{"formula": "Pd3Si", "space_group": "Pnma", "property": "phonon-limited electrical resistivity", "method": {"name": "Harmonic phonons and their coupling to the electrons by linear response in r²SCAN, without spin–orbit coupling, and then the Boltzmann equation, whose result our own script scales to the converged plasma energy", "program": "dft", "known_error": "In our tests it gave 0.35 to 1.6 times the measured resistivities of 37 compounds, and typically 0.85 times."}, "notes": ["The mesh of phonons stands for a supercell 13 Å wide. The electrons' smearing of 0.4 eV, with which the phonons were calculated, can hide a weak charge-density wave. For the sums over the Fermi surface, the phonons and their coupling were interpolated onto a much denser mesh.", "The resistivity that is given without an axis is the inverse of the conductivity's mean over directions, the mean free path is a mean too, and the plasma energy a root mean square.", "In our tests on 20 superconductors, λ in r²SCAN was typically 1.5 times the value inferred from experiment."], "caution": "The crystal's structure or ground state is in some doubt; see the notes after the results.", "values": {"resistivity_300K_microohm_cm": 24, "resistivity_by_axis_300K_microohm_cm": {"a": 30, "b": 19, "c": 26}, "resistivity_rise_300K_percent_per_K": 0.36, "resistivity_77K_microohm_cm": 4.2, "resistivity_of_8nm_wire_along_best_of_three_axes_300K_microohm_cm": 48, "current_weighted_mean_free_path_300K_nm": 14, "drude_lifetime_300K_fs": 26, "electronic_thermal_conductivity_by_wiedemann_franz_300K_W_per_m_K": 30, "plasma_energy_eV": 2.8, "plasma_energy_by_axis_eV": {"a": 2.5, "b": 3.1, "c": 2.6}, "root_mean_square_fermi_speed_1e6_m_per_s": 0.46, "states_of_both_spins_at_fermi_level_per_eV_per_atom": 0.21, "electron_phonon_coupling_lambda": 0.17, "transport_electron_phonon_coupling": 0.17, "phonon_energy_below_which_half_of_the_transport_coupling_lies_meV": 13, "phonon_energy_below_which_half_of_the_resistivity_at_77K_lies_meV": 11}, "structure": {"cell": {"a": 5.829, "b": 7.549, "c": 5.276}, "sites": [["Pd", "4c", 0.0055, 0.25, 0.0973], ["Pd", "8d", 0.1777, 0.0525, 0.6759], ["Si", "4c", 0.393, 0.25, 0.9692]], "relaxed_in": "r²SCAN", "starting_structure": "a calculated one from the Materials Project"}, "ground_state": {"method": "r²SCAN", "program": "dft", "energy_above_hull_meV_per_atom": 0, "magnetic_order": "none"}, "notes_on_the_results": {"notes": ["In μΩ cm, the resistivity is 1207 times the transport coupling, λ_tr, over the square of the plasma energy in eV, times 0.96 for how fully 300 K excites the phonons, and times 0.98 for the rest: the current favours the states that scatter least, and the bands change within kT of the Fermi level. The rise with temperature and the value at 77 K are by Ziman's formula, which at 77 K lay 10 to 80% above the full Boltzmann equation in our tests.", "The wire is a square one along b, the best of three directions at right angles, whose walls scatter every electron diffusely. Wires in other directions may differ: in our two tests on cubic metals, they gave up to 7% more in NiAl, and about twice as much in ReO₃.", "The mean free path isn't scaled to the converged plasma energy, and its convergence with the mesh for the Fermi surface wasn't checked. With an eighth of the points on the mesh for the Fermi surface, the resistivity comes out 4% lower, and changes by up to 6% along single directions, and the wire's differs by 8%. That is usually mostly the coarser mesh's own error, and no error bar. The full mesh's density of states is within 3% of the converged one. The phonons' own mesh wasn't refined. At q = (0, 0.5, 0), q = (0, 0.5, 0.5), q = (0.5, 0.5, 0) and q = (0.5, 0.5, 0.5) in the reciprocal axes of the cell that is given, where a distortion would double the primitive cell, the phonons are merely interpolated, so an instability there could be missed.", "The remaining notes are on the crystal's structure and ground state.", "Learned potentials relaxed some other structures of this formula and put them higher, and DFT didn't calculate them, so one may still be lower."]}, "run_times": {"this_property": ["r²SCAN single point, 2 runs (16 atoms): 13 s (54 k-points) and 25 s (420 k-points) on 4 vCPUs (Intel Xeon 6975P-C).", "r²SCAN relaxation (16 atoms, 180 k-points, 2 steps): 24 s on 4 vCPUs (Intel Xeon 6975P-C).", "r²SCAN DFPT electron–phonon coupling with its ground state, Boltzmann resistivity and Eliashberg equations (16 atoms, 216 k-points, 8-point q-mesh, 4,096-point fine k- and q-mesh): 6.8 h on 60 vCPUs (Intel Xeon).", "Together these used 405 vCPU-hours."]}}